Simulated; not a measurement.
{"formula": "BaCaZnP2", "space_group": "Cmc2_1", "property": "point defect", "of": {"defect": "Li on Ca's site"}, "method": {"name": "r²SCAN+rVV10 supercell at one k-point, searched from several starting structures in PBEsol, corrected for its size, and set against HSE06's band edges", "program": "VASP 6.6.1, with our DFT code for the band edges and the permittivity, and pydefect 0.10.1 for the correction", "known_error": "Twenty-four acceptors' levels were 0.26 eV from measured ones on average, and mostly too deep; formation energies were 0.5 eV off for Schottky and Frenkel pairs, nearly all in halides, and a like calculation of neutral oxygen vacancies was 0.8 eV off."}, "notes": ["Charges from +1 to −1 were calculated, in a supercell of 50 atoms whose images lie 10.9 Å apart. There, at one mean-value k-point, away from Γ, VASP relaxed ten defect structures with PBEsol, and then, with r²SCAN+rVV10, the best at each charge that the defect held. A relaxation stops, often at its first step in the second functional, once it is predicted to gain under 4 meV more in the first or 8 meV in the second, and that gain is counted. One that runs out of steps may have up to 50 meV left. The size correction (after Kumagai and Oba) uses a static permittivity of 15.6 to 18.4 by axis.", "Only the nearest neighbours are listed, so longer bonds may be left out."], "caution": "The crystal's structure or ground state is in some doubt; see the notes after the results.", "values": {"host_band_gap_eV": 1.19, "stable_charges": [0, -1], "transition_levels": [{"charges": "0/-1", "above_valence_band_eV": 0.03, "below_conduction_band_eV": 1.17, "kind": "shallow acceptor"}], "formation_energy_with_fermi_level_at_valence_band_top_eV": {"+1": 1.9, "0": 1.11, "-1": 1.14}, "formation_energy_with_fermi_level_in_mid_gap_eV": 0.54, "growth_for_these_energies": {"favours_the_defect": "most", "chemical_potentials_from_elements_at_0_K_eV": {"Li": -0.79, "Ca": -1.98}, "in_equilibrium_with": ["solid Li₂BaP₂ from OQMD", "solid BaZn₂P₂ (structure by analogy)"]}}, "structure": {"cell": {"a": 4.205, "b": 16.826, "c": 6.932}, "sites": [["Ba", "4a", 0, 0.2021, 0], ["Ca", "4a", 0, 0.0251, 0.2988], ["Zn", "4a", 0, 0.4114, 0.1404], ["P", "4a", 0, 0.1563, 0.5543], ["P", "4a", 0, 0.446, 0.5078]], "relaxed_in": "r²SCAN+rVV10", "starting_structure": "a calculated one from the Open Quantum Materials Database"}, "ground_state": {"method": "r²SCAN+rVV10", "program": "our DFT code", "energy_above_hull_meV_per_atom": 0, "magnetic_order": "none"}, "notes_on_the_results": {"notes": ["Aligned by the mean electrostatic potential, HSE06's valence-band top lies 0.23 eV below r²SCAN+rVV10's, and its conduction-band bottom 0.15 eV above r²SCAN+rVV10's, whose gap is 0.82 eV with the supercell's settings. Unless it is said below, a deep level stays put while those edges move, so its depth changes by that edge's shift.", "The level (0/−1) is shallow: no deeper state of its hole was found by a search that began in PBEsol, and a hydrogen-like model with a calculated band mass of 0.6 free-electron masses binds it by roughly 0.028 eV. No positive state was found to be stable in the gap (though the crossing (+1/−1) lies only 0.38 eV inside the valence band).", "At a charge of −1, it has 5 P at 2.68 to 3.11 Å and 4 Zn at 2.96 to 3.18 Å, where Ca had 5 P at 2.83 to 2.95 Å and 4 Zn at 3.05 to 3.34 Å.", "At a charge of +1 it or the atoms near it can rearrange, but the best such structure that was found misses being stable by 0.79 eV where it comes nearest: it has 4 P at 2.50 to 2.70 Å and 3 Zn at 2.60 to 3.22 Å, where Ca had 5 P at 2.83 to 2.95 Å and 4 Zn at 3.05 to 3.34 Å (of which 1 Zn is now 4.26 Å away and 1 P is now 3.24 Å away), and lies 0.5 Å off the site, and 2 P atoms have moved 0.8 to 0.9 Å towards the defect's site, and two P have formed a bond of 2.44 Å.", "With the Fermi level less than 0.05 eV below the conduction-band bottom its energy is below zero, so it would form until it had pushed the Fermi level back.", "The remaining notes are on the crystal's structure and ground state.", "At its size, the gap in r²SCAN+rVV10 is typically 20 to 40% too narrow, by our tests, and can be under half the real one."]}, "run_times": {"this_property": ["Our DFT code, r²SCAN single point, 2 runs (10 atoms): 11 s (48 k-points) and 21 s (162 k-points) on 4 vCPUs (AMD EPYC).", "Our DFT code, r²SCAN single point with band energies (10 atoms, 135 k-points, bands at 99 k-points): 15 s on 16 vCPUs (AMD EPYC).", "Our DFT code, r²SCAN single point with band energies (10 atoms, 135 k-points, bands at 8 k-points): 18 s on 4 vCPUs (AMD EPYC).", "Our DFT code, HSE06 single point (10 atoms, 80 k-points): 99 s on 16 vCPUs (AMD EPYC).", "Our DFT code, r²SCAN single point with band energies (10 atoms, 135 k-points, bands at 4 k-points): 17 s on 4 vCPUs (AMD EPYC).", "Our DFT code, r²SCAN DFPT Γ-point phonons, permittivity and Born charges with their ground state (10 atoms, 135 k-points, further k-points of its own for the field's response): 72 s on 16 vCPUs (AMD EPYC).", "pydefect, finite-size charge corrections, 9 runs: 2 to 3 s each on 4 vCPUs, summing to 19 s.", "Its runs, timed or not, include those on the perfect crystal, and any on an element, but not those behind its hull of competing phases."]}}